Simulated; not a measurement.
{"formula": "Na2ZnS2", "space_group": "Ibam", "property": "band gap under pressure", "method": {"name": "r²SCAN, from cells of slightly less and more volume with the shape and atoms relaxed, at 0 K", "program": "dft", "known_error": "In our tests of r²SCAN on nine mostly stiff crystals without moments, the gap's dE/d ln V was on average 1.0 eV from the measured one and its dE/dP 7 meV per GPa, though a soft crystal's error per GPa can be many times that."}, "notes": ["The remaining notes are on the crystal's structure and ground state.", "The gap in r²SCAN is typically 20 to 30% too narrow, by our tests."], "structure": {"cell": {"a": 6.377, "b": 11.155, "c": 5.863}, "sites": [["Na", "8j", 0.1532, 0.3578, 0], ["Zn", "4a", 0, 0, 0.25], ["S", "8j", 0.2136, 0.1116, 0]], "relaxed_in": "r²SCAN", "starting_structure": "a calculated one from the Materials Project"}, "values": {"gap_slope_with_pressure_meV_per_GPa": 98.8, "gap_slope_with_log_volume_eV": -3.48, "least_direct_gap_slope_with_log_volume_eV": -3.48, "hydrostatic_bulk_modulus_GPa": 35.3}, "ground_state": {"method": "r²SCAN", "program": "dft", "energy_above_hull_meV_per_atom": 10, "band_gap_eV": 3.1, "magnetic_order": "none"}, "notes_on_the_results": {"notes": ["With 2% less and more volume (steps of 0.02 in ln V), and the shape and atoms relaxed, the pressure changes by +0.74 and −0.67 GPa, which is a bulk modulus of 35.3 GPa. Each 1% of volume changes a by 0.32%, b by 0.22% and c by 0.46%.", "The r²SCAN gap changes by +70 meV when squeezed and by −69 meV when stretched, so dE/d ln V is −3.48 eV and dE/dP is 98.8 meV per GPa.", "The gap stays direct, so the least direct gap has nearly the same slope."]}, "run_times": {"this_property": ["r²SCAN relaxation in a fixed cell, 8 runs (10 atoms, 200 k-points): from 7 s (1 step) to 12 s (4 steps) on 16 vCPUs (AMD EPYC), summing to 74 s.", "r²SCAN single point with band energies, 3 runs (10 atoms, 48 k-points, bands at 35 k-points): 8 to 9 s each on 4 vCPUs (AMD EPYC), summing to 25 s.", "Together these used 21 vCPU-minutes."]}}